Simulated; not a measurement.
{"formula": "YPd5Ga", "space_group": "P4/mmm", "property": "relaxed structure and formation energy", "method": {"name": "r²SCAN", "program": "dft", "known_error": "On alloys and other crystals with few anions or none in our tests, it missed measured formation enthalpies by 0.05 eV per atom and volumes by 1.5% on average. Its competing phases and elements may have used any of our builds. Put on one zero, their energies agreed within 0.13 meV per atom in nine of ten, but about one magnetic run in fifty ended in another state."}, "notes": ["A learned potential took the relaxation's first steps, and DFT finished it. No distortion of lower symmetry was looked for, except any that an order of spins or orbitals brings, so the crystal may be unstable against one.", "The hull is built from a list of measured and predicted phases of these elements, in the same method. Most of those were relaxed by a learned potential and then loosely by DFT, which in a few left the potential's cell as it was.", "In our tests the cohesive energies of 22 transition metals missed by 0.4 eV per atom on average, and a compound carries its elements' errors in proportion.", "The states at the Fermi level are averaged over about 0.1 eV.", "A label such as Pd1 counts that element's sites, in the structure's order.", "The formation energy is relative to hcp Y (ferromagnetic in r²SCAN, unlike the real metal; the moments lower that metal by about 40 meV per Y atom), fcc Pd (ferromagnetic in r²SCAN, unlike the real metal; the moments lower that metal by about 10 meV per Pd atom) and α-Ga.", "Our list of phases has no other structure of this formula, so none was compared."], "values": {"formation_energy_eV_per_atom": -0.731, "energy_above_hull_meV_per_atom": 50, "cohesive_energy_eV_per_atom": 4.65, "band_gap_eV": 0.0, "states_at_fermi_level_per_eV_per_atom": 0.29, "unenhanced_sommerfeld_coefficient_mJ_per_K2_per_mol_of_atoms": 0.69, "density_g_per_cm3": 9.73, "volume_Å3_per_atom": 16.85, "magnetic_order": "none", "dimensions_of_bonding": 3, "is_polar": false, "nearest_neighbours_Å": {"Pd–Ga": 2.52, "Y–Pd": 2.89}, "neighbours": {"Y": "12 Pd (4 at 2.89 and 8 at 2.90 Å) [cuboctahedron]", "Pd1": "4 Y at 2.89 Å and 8 Pd at 2.90 Å [cuboctahedron]", "Pd2": "2 Ga at 2.52 Å (109° apart), 7 Pd (4 at 2.89, 2 at 2.90 and 1 at 2.94 Å) and 2 Y at 2.90 Å", "Ga": "8 Pd at 2.52 Å [cube]"}, "lowest_mixture_of_other_formulas": [{"formula": "YPd3", "space_group": "Pm-3m", "share_of_atoms": 0.571, "formation_energy_eV_per_atom": -0.883, "structure_is_from": "the Materials Project"}, {"formula": "Pd2Ga", "space_group": "Pnma", "share_of_atoms": 0.429, "formation_energy_eV_per_atom": -0.645, "structure_is_from": "the Materials Project"}], "energy_above_that_mixture_meV_per_atom": 50}, "structure": {"cell": {"a": 4.085, "c": 7.067}, "sites": [["Y", "1a", 0, 0, 0], ["Pd", "1c", 0.5, 0.5, 0], ["Pd", "4i", 0, 0.5, 0.292], ["Ga", "1d", 0.5, 0.5, 0.5]], "relaxed_in": "r²SCAN", "before_relaxation": {"source": "a calculated one from the Alexandria database", "space_group": "P4/mmm", "cell": {"a": 4.131, "c": 7.102}, "sites": [["Y", "1a", 0, 0, 0], ["Pd", "1c", 0.5, 0.5, 0], ["Pd", "4i", 0, 0.5, 0.2916], ["Ga", "1d", 0.5, 0.5, 0.5]]}}, "notes_on_the_results": {"notes": ["No lower state came from starting with parallel spins.", "Its electrons could fill whole bands, but these overlap the next by at least 1.86 eV."]}, "run_times": {"relaxation_and_ground_state": ["The learned potential PET-MAD, first guess at the structure, which DFT may not use (7 atoms): 10 s on 4 vCPUs (AMD EPYC).", "r²SCAN single point, 5 runs (7 atoms): from 7 s (72 k-points, spin-polarised) to 17 s (720 k-points) on 4 vCPUs, summing to 60 s.", "r²SCAN relaxation (7 atoms, 384 k-points, 7 steps): 22 s on 4 vCPUs (Intel Xeon).", "r²SCAN single point with band energies (7 atoms, 384 k-points, bands at 175 k-points): 19 s on 4 vCPUs (Intel Xeon).", "Together these used 7.4 vCPU-minutes."]}}